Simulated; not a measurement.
{"film": "amorphous In–Ga oxide (In:Ga = 3:1)", "defect": "one added O", "method": "Plane-wave PAW DFT in our DFT code, at the one k-point (¼, ¼, ¼) and at the film's own fixed lattice. r²SCAN found the structures, with the middle of a smooth cutoff at 330 eV in the searches and then at 540 eV. HSE06, DD-PBE0 and HISS are single points at those structures, at 510 eV. DD-PBE0 has 1/ε∞ = 0.255 of exact exchange, by the film's calculated ε∞, and HISS is a double range-separated hybrid. An even number of electrons was relaxed without spin, and then tested for a lower magnetic state in r²SCAN, but in the hybrids only at a peroxide's saddles with a narrow gap. \"HSE06, relaxed\" is no single point, but has each structure converged again in HSE06. At each charge DFT relaxed starting structures about the site. Where a first round of those gave a form of the wanted sort, with an even number of electrons, a learned potential proposed more. The lowest form of that sort was taken, which needn't be the lowest in the cell. Where hops were searched, it then settled, step by step, into any lower minimum that it reaches with its charge kept, either over less than 0.2 eV or, if that minimum is no hop away, by a way no higher than its lowest hop. The film wasn't annealed about it. At −2 the added O is an oxide ion like the rest, and is taken to be the one that is left over when all O are matched to the perfect film's sites by the least movement. At 0 two O are bonded, as a peroxide. The first starts lay within about 3.5 Å of the chosen O, and were followed wherever they relaxed to. The charge −1, which has one hole within 4.2 Å of the added O, was searched from their forms. A single hole counts as trapped if two atoms have at least 0.45 of its spin in r²SCAN, by Hirshfeld's moments. r²SCAN tends to spread a hole, and to distort the film too little about it. It may find none where a hybrid would, and the hybrids' single points may bind one too weakly. That, or a missed form, would make the correlation energy U too low. So a hole was also relaxed in HSE06 directly, with the metals pushed back from one O near the defect, and the spin set there. It began from r²SCAN's lowest minimum, or from the form with no hole, and r²SCAN's starts may include its result. In \"HSE06, relaxed\", levels and comparisons between sites take the lower of the two forms, unless that hole went over 4.2 Å away. Where it's over 0.1 eV the lower, those comparisons leave out the other methods' values that involve this charge, as a film's means always do. They leave out those values in every method where HSE06's hole didn't stay at the defect, and r²SCAN's lies over 0.2 eV above one that spread or went elsewhere. A formation energy has the Fermi level at the same method's conduction edge, counts O from ½O₂ at rest, and has Kumagai and Oba's correction for a charge's images. A level (q/q′) is the Fermi level at which those charges' lowest forms tie. Unless they say otherwise, levels are counted from the same method's conduction edge in the perfect cell, with its atoms at rest, so a positive one is in the band. The valence edge is that cell's highest filled level, and a level under it means that the holes would rather be in the band. Two charges' forms may lie at different places, and what is calculated from both then includes the energy of that move. A site that has no such form, as one that traps nothing, has no value. Two sites that lead to one form count once. Each quantity is over the sites that have it in all the methods shown, if there are at least four, and a method that lacks over a fifth of its sites isn't shown. Any groups are by the metals about the defect's anion, or for a level or a filling about the O that was taken out.", "film's_making": "The film is modelled by 8 cubic, periodic and stoichiometric cells of 180 atoms, with no surface and no hydrogen of their own. A learned potential cooled each from a melt, at 10 K/ps from 1,900 to 700 K, at no pressure. r²SCAN relaxed the cells to zero pressure, though a cube keeps a shear stress of about 1 GPa, and aged them: it put a vacancy (neutral, and +2) or a proton at each O, or a hydride beside each metal atom, relaxed, undid that and relaxed again, and kept any form that was over 0.04 eV lower with no O–O or metal–metal bond. A wider search can still find lower ones. A sputtered or ALD film isn't made so, and its structure may differ.", "known_errors": {"levels": "At 30 sites of ten such defects in three compositions, r²SCAN's search was repeated with up to twice the starts and other random shakes. Of their 55 forms, 51 kept their energy within 0.05 eV. The other four differed by 0.3 to 0.5 eV (20 to 35% of r²SCAN's mean gap), two each way, so a search can miss a lower form. In cells four times as large, relaxed again in r²SCAN at the lower cutoff and with no new search, 55 formation energies moved by 0.13 eV, and 39 levels by 0.12 (root mean squares; both about 9% of that gap). Those of charged added O, of two holes and of two trapped electrons moved by up to 0.5. At the same structures, 16 r²SCAN levels differed in VASP by 0.04 eV, and 47 formation energies by 0.08 (root mean squares; 3 and 6% of that gap). From each method's conduction edge, 27 two-electron levels of added O, and of N, F or Cl in an O's place, lay on average 0.60 eV higher in r²SCAN than in the RPA with G₀W₀'s edge, and 0.42 higher in HSE06 (20 and 14% of G₀W₀'s gap). DD-PBE0's and HISS's differed from the RPA's by 2 and 4% of it (root mean squares)."}, "lab_check": {"levels": "No energy or level of this defect in an amorphous film was compared with a measurement, so those and their trends with composition are unchecked. We found no sound measured energy of a peroxide of In, Ga or Zn. In crystals, the enthalpies of making Li₂O₂, SrO₂ and BaO₂ from their metals' oxides and O₂ were compared with measured ones, at 298 K and with r²SCAN's harmonic modes. HSE06's were too high by 0.29 eV for each added O (a root mean square; 49% of their size), which misses our bar of 0.2 eV, DD-PBE0's by 49%, HISS's by 41% and r²SCAN's by 27%. HSE06's changes between metals were off by 17% of the measured changes, within our bar of 50%. HSE06's gap of amorphous InGaZnO₄ is 21% under measured ones, and DD-PBE0's and HISS's are 8 to 9% over."}, "density_g/cm³": 6.51, "sites": "16 in 8 cells, each an O that was chosen at random, apart from its cell's others", "of_which_are_in_a_lower_form_of_their_cell,_to_which_the_defect_led,_and_needn't_be_typical": 2, "of_which_had_their_hops_searched,_and_so_could_settle_lower": 15, "mean_gap_eV": {"r²SCAN": 1.29, "HSE06": 2.27, "DD-PBE0": 3.01, "HISS": 3.21, "HSE06, relaxed": 2.33}, "sites_with_a_form_from_r²SCAN's_search,_by_charge": {"0": 16, "−1": 16, "−2": 16}, "sites_with_both_even_charges,_by_the_stablest_at_the_conduction_edge": {"r²SCAN": {"−2": 16}, "HSE06": {"−2": 16}, "DD-PBE0": {"−2": 16}, "HISS": {"−2": 16}, "HSE06, relaxed": {"−2": 16}}, "the level (0/−2) from the conduction edge, in eV": {"sites": 16, "mean": {"r²SCAN": -0.52, "HSE06": -0.62, "DD-PBE0": -0.94, "HISS": -1.06, "HSE06, relaxed": -0.65}, "standard_deviation": {"r²SCAN": 0.12, "HSE06": 0.13, "DD-PBE0": 0.14, "HISS": 0.18, "HSE06, relaxed": 0.13}, "least": {"r²SCAN": -0.73, "HSE06": -0.87, "DD-PBE0": -1.2, "HISS": -1.37, "HSE06, relaxed": -0.9}, "most": {"r²SCAN": -0.37, "HSE06": -0.47, "DD-PBE0": -0.79, "HISS": -0.82, "HSE06, relaxed": -0.5}}, "the level (0/−1) from the conduction edge, in eV": {"sites": 16, "mean": {"HSE06, relaxed": -0.16}, "standard_deviation": {"HSE06, relaxed": 0.25}, "least": {"HSE06, relaxed": -0.67}, "most": {"HSE06, relaxed": 0.26}}, "the level (−1/−2) from the conduction edge, in eV": {"sites": 16, "mean": {"HSE06, relaxed": -1.14}, "standard_deviation": {"HSE06, relaxed": 0.23}, "least": {"HSE06, relaxed": -1.62}, "most": {"HSE06, relaxed": -0.83}}, "the level (0/−2) over the valence edge, in eV": {"sites": 16, "mean": {"r²SCAN": 0.78, "HSE06": 1.65, "DD-PBE0": 2.07, "HISS": 2.16, "HSE06, relaxed": 1.68}, "standard_deviation": {"r²SCAN": 0.11, "HSE06": 0.12, "DD-PBE0": 0.12, "HISS": 0.16, "HSE06, relaxed": 0.11}, "least": {"r²SCAN": 0.54, "HSE06": 1.4, "DD-PBE0": 1.81, "HISS": 1.87, "HSE06, relaxed": 1.44}, "most": {"r²SCAN": 0.95, "HSE06": 1.8, "DD-PBE0": 2.21, "HISS": 2.38, "HSE06, relaxed": 1.81}}, "the level (0/−1) over the valence edge, in eV": {"sites": 16, "mean": {"HSE06, relaxed": 2.17}, "standard_deviation": {"HSE06, relaxed": 0.26}, "least": {"HSE06, relaxed": 1.66}, "most": {"HSE06, relaxed": 2.58}}, "the level (−1/−2) over the valence edge, in eV": {"sites": 16, "mean": {"HSE06, relaxed": 1.19}, "standard_deviation": {"HSE06, relaxed": 0.2}, "least": {"HSE06, relaxed": 0.83}, "most": {"HSE06, relaxed": 1.5}}, "the correlation energy U, which is the second electron's level less the first's, in eV": {"sites": 16, "mean": {"HSE06, relaxed": -0.98}, "standard_deviation": {"HSE06, relaxed": 0.41}, "least": {"HSE06, relaxed": -1.68}, "most": {"HSE06, relaxed": -0.43}}, "the formation energy at charge 0, in eV": {"sites": 16, "mean": {"r²SCAN": 0.82, "HSE06": 0.93, "DD-PBE0": 0.92, "HISS": 0.8, "HSE06, relaxed": 0.92}, "standard_deviation": {"r²SCAN": 0.18, "HSE06": 0.16, "DD-PBE0": 0.16, "HISS": 0.16, "HSE06, relaxed": 0.16}, "least": {"r²SCAN": 0.52, "HSE06": 0.6, "DD-PBE0": 0.6, "HISS": 0.45, "HSE06, relaxed": 0.6}, "most": {"r²SCAN": 1.11, "HSE06": 1.23, "DD-PBE0": 1.22, "HISS": 1.08, "HSE06, relaxed": 1.22}}, "the formation energy at charge −1, in eV": {"sites": 16, "mean": {"HSE06, relaxed": 0.76}, "standard_deviation": {"HSE06, relaxed": 0.23}, "least": {"HSE06, relaxed": 0.35}, "most": {"HSE06, relaxed": 1.28}}, "the formation energy at charge −2, in eV": {"sites": 15, "mean": {"r²SCAN": -0.23, "HSE06": -0.31, "DD-PBE0": -0.97, "HISS": -1.33, "HSE06, relaxed": -0.4}, "standard_deviation": {"r²SCAN": 0.27, "HSE06": 0.31, "DD-PBE0": 0.31, "HISS": 0.39, "HSE06, relaxed": 0.31}, "least": {"r²SCAN": -0.8, "HSE06": -0.99, "DD-PBE0": -1.65, "HISS": -2.06, "HSE06, relaxed": -1.05}, "most": {"r²SCAN": 0.16, "HSE06": 0.16, "DD-PBE0": -0.5, "HISS": -0.7, "HSE06, relaxed": 0.07}, "HSE06's_mean_by_the_metals": {"In3Ga": "-0.31 at 3 sites", "In4": "-0.31 at 6 sites"}}}